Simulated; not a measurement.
{"formula": "NiPdAgIn", "space_group": "F-43m", "property": "relaxed structure and formation energy", "method": {"name": "r²SCAN", "program": "dft", "known_error": "On alloys and other crystals with few anions or none in our tests, it missed measured formation enthalpies by 0.05 eV per atom and volumes by 1.5% on average. Its competing phases and elements may have used any of our builds. Put on one zero, their energies agreed within 0.13 meV per atom in nine of ten, but about one magnetic run in fifty ended in another state."}, "notes": ["A learned potential took the relaxation's first steps, and DFT finished it. No distortion of lower symmetry was looked for, except any that an order of spins or orbitals brings, so the crystal may be unstable against one.", "The hull is built from a list of measured and predicted phases of these elements, in the same method. Most of those were relaxed by a learned potential and then loosely by DFT, which in a few left the potential's cell as it was.", "In our tests the cohesive energies of 22 transition metals missed by 0.4 eV per atom on average, and a compound carries its elements' errors in proportion.", "The states at the Fermi level are averaged over about 0.1 eV.", "Our list of phases has no other structure of this formula, so none was compared."], "structure": {"cell": {"a": 6.29}, "sites": [["Ni", "4a", 0, 0, 0], ["Pd", "4b", 0.5, 0.5, 0.5], ["Ag", "4c", 0.25, 0.25, 0.25], ["In", "4d", 0.75, 0.75, 0.75]], "relaxed_in": "r²SCAN", "before_relaxation": {"source": "a calculated one from the Open Quantum Materials Database", "space_group": "F-43m", "cell": {"a": 6.365}, "sites": [["Ni", "4a", 0, 0, 0], ["Pd", "4b", 0.5, 0.5, 0.5], ["Ag", "4c", 0.25, 0.25, 0.25], ["In", "4d", 0.75, 0.75, 0.75]]}}, "values": {"formation_energy_eV_per_atom": -0.158, "energy_above_hull_meV_per_atom": 128, "cohesive_energy_eV_per_atom": 3.66, "band_gap_eV": 0.0, "states_at_fermi_level_per_eV_per_atom": 0.48, "unenhanced_sommerfeld_coefficient_mJ_per_K2_per_mol_of_atoms": 1.14, "density_g_per_cm3": 10.35, "volume_Å3_per_atom": 15.55, "magnetic_order": "none", "dimensions_of_bonding": 3, "is_polar": false, "nearest_neighbours_Å": {"Ni–Ag": 2.72, "Ni–In": 2.72, "Pd–Ag": 2.72}, "neighbours": {"Ni": "4 Ag at 2.72 Å, 4 In at 2.72 Å and 6 Pd at 3.14 Å", "Pd": "4 Ag at 2.72 Å, 4 In at 2.72 Å and 6 Ni at 3.14 Å", "Ag": "4 Ni at 2.72 Å, 4 Pd at 2.72 Å and 6 In at 3.14 Å", "In": "4 Ni at 2.72 Å, 4 Pd at 2.72 Å and 6 Ag at 3.14 Å"}, "lowest_mixture_of_other_formulas": [{"formula": "Pd13In9", "space_group": "P-3m1", "share_of_atoms": 0.262, "formation_energy_eV_per_atom": -0.588, "structure_is_by_analogy": true}, {"formula": "Ag", "share_of_atoms": 0.25}, {"formula": "Ni", "share_of_atoms": 0.25}, {"formula": "Pd2In3", "space_group": "P-3m1", "share_of_atoms": 0.238, "formation_energy_eV_per_atom": -0.556, "structure_is_from": "the Materials Project"}], "energy_above_that_mixture_meV_per_atom": 128}, "notes_on_the_results": {"notes": ["The formation energy is relative to ferromagnetic fcc Ni, fcc Pd (ferromagnetic in r²SCAN, unlike the real metal; the moments lower that metal by about 10 meV per Pd atom), fcc Ag and tetragonal In.", "No lower state came from starting with parallel or opposed spins. The first, coarse run had moments, which died in the relaxation."]}, "run_times": {"relaxation_and_ground_state": ["The learned potential PET-OMat, first guess at the structure, which DFT may not use (4 atoms): 7 s on 4 vCPUs (Intel Xeon).", "r²SCAN single point, 7 runs: from 7 s (4 atoms, 8×8×8 k-mesh, light settings) to 37 s (8 atoms, 256 k-points, spin-polarised, light settings) on 4 vCPUs (Intel Xeon), summing to 1.9 min.", "r²SCAN relaxation, 3 runs (4 atoms, 4 steps): from 18 s (9×9×9 k-mesh, spin-polarised) to 23 s (15×15×15 k-mesh) on 4 vCPUs (Intel Xeon), summing to 62 s.", "r²SCAN single point with band energies (4 atoms, 9×9×9 k-mesh, bands at 132 k-points): 10 s on 4 vCPUs (Intel Xeon).", "Together these used 13 vCPU-minutes."]}}